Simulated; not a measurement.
{"step": "CH3F* → CH3* + F*", "face": "tetragonal WSi₂(112)", "about": "Part of a network of reactions for the thermal atomic layer deposition of WSi2 on itself. The slab was cut from the crystal at rev-vdW-DF2's lattice (a = 3.226, c = 7.858 Å), and is 8.4 Å thick, with its lowest 57% of atoms held and Si outermost. In rev-vdW-DF2 it had the lowest surface energy of 19 endings of 9 low-index faces that aren't polar, each in its smallest cell, at chemical potentials midway between those of the film's equilibria with its two neighbouring solids. In rev-vdW-DF2's tests of this slab with Cl, CO and an adatom, a finer k-mesh than the energies' moved an energy of adsorption by up to 0.005 eV (0.3%), a wider cell (where the site was the same) by 0.04 eV (2.4%), and more held layers by 0.09 eV (5.5%), where the percentages are of those energies' mean size. Its outer atoms shift off their symmetric places, in patterns that lie within 0.02 eV a cell of one another. The film is taken to be this form of the crystal, though it may grow in another, or be amorphous.", "method": "Plane-wave PAW DFT in our DFT code. rev-vdW-DF2 made the structures and vibrations, from starts that learned potentials proposed, and r²SCAN+rVV10, optB88-vdW and RPBE are single points on those structures. optB88-vdW is close kin to rev-vdW-DF2, so their agreement shows little, and RPBE has no dispersion, so it binds large fragments too weakly. A star marks what is adsorbed. Each fragment is alone in its cell on a clean face, where a film that grows is crowded and rough. Energies are electronic, with no zero-point energy unless they say so. The slab is W24Si60, with its lowest 48 atoms held, in a cell of 1.24 nm² by 25 Å, with a dipole correction. Its k-mesh is 2×2 shifted for structures and 3×3 for energies, which are extrapolated from a Gaussian smearing of 0.2 eV. Each energy had a search for lower electronic states. rev-vdW-DF2's also tested for a magnet, and the other methods have spin only where it found one. Wavenumbers are with the slab held still, so by the reduced mass the stretch of a bond to one of its atoms is too low, by up to about half where that atom is much the lighter. Reactants and products are each at their lowest found, and apart, from runs that aren't among those timed here. Free molecules and solids were relaxed in rev-vdW-DF2 too, in cells and meshes of their own, and each method has one cutoff for them and the slab. Atoms count as bonded within 1.22 times the sum of their covalent radii plus 0.1 Å, and hollows of different stacking aren't told apart.", "search": "The learned potential PET-MAD began 18 scans and 40 guesses with the bonds half made, and refined the lowest, which it also tried at 24 other places. Another learned potential climbed from 32 copies of the lowest tops. DFT tried 4 of the lowest paths, and a lower one may exist. Moves between sites and conformers are taken to be faster than the step. One calculator jumped between all these structures, which is the likely cause of any warning on its trajectory's energy.", "known_errors": ["Against 15 barriers of small molecules on Ru, Rh, Ir and NiAl, derived from measurements (three are those of functionals that match molecular beams, one of them RPBE), the mean absolute error was 0.41 eV (46% of the mean size) in rev-vdW-DF2, 0.50 (55%) in r²SCAN+rVV10, 0.35 (39%) in optB88-vdW and 0.16 (18%) in RPBE. On average rev-vdW-DF2 put the 7 from the gas 0.56 eV (77%) too low, the 5 splittings on the surface 0.29 eV (31%) too low and the 3 recombinations 0.28 eV (22%) too high. In rev-vdW-DF2, 29 differences between them of over 0.2 eV (0.87 on average) were 58% off, and 86% had the right sign. So rev-vdW-DF2 missed our pass mark (0.2 eV and 25%, with differences under 50% off and 85% right in sign). RPBE met it. Trends between faces are barely tested. No measured case had a halogen, a precursor or a large ligand, or was on Mo or a silicide.", "A random 162 steps were searched again on PET-MAD alone, about three times as hard and from another seed. In rev-vdW-DF2 its top was over 0.1 eV lower (about 14% of a typical barrier) in 24, and that much higher in 11. Only 10 of the lower ones were converged saddles that lead to the products, and those were at most 0.5 eV lower.", "As a test of the program alone, VASP made r²SCAN+rVV10 single points on the same structures for 1099 steps of smaller fragments without spin. Its barriers differed from our DFT code's by a mean 0.004 eV (0.6% of their mean size), and by at most 0.03."], "outcome": "The top is a saddle that was converged on DFT's forces, with a negative curvature along its mode. DFT relaxations from its two sides gave the structures before and after it. Those could stop at 0.05 eV/Å, so either may be a shelf and no true minimum.", "top_above_the_reactants_eV": {"rev-vdW-DF2": 0.46, "r²SCAN+rVV10": 0.43, "optB88-vdW": 0.45, "RPBE": 0.59, "range": "0.16 eV, 33% of their mean size (0.03 eV without RPBE)"}, "top_above_the_free_molecule_eV": {"rev-vdW-DF2": 0.24, "r²SCAN+rVV10": 0.2, "optB88-vdW": 0.19, "RPBE": 0.65, "range": "0.46 eV, 144% of their mean size (0.05 eV without RPBE)", "signs": "agree"}, "reaction_energy_eV": {"rev-vdW-DF2": -3.1, "r²SCAN+rVV10": -3.43, "optB88-vdW": -3.11, "RPBE": -3.02, "range": "0.41 eV, 13% of their mean size (0.33 eV without RPBE)", "signs": "agree"}, "rates": {"about": "By transition-state theory, at kT/h over the highest in free energy of the top and the two sides, with no tunnelling, diffusion or count of equivalent paths. Where two fragments meet, a constant is per site, and is to be multiplied by both coverages. The adsorbate's atoms vibrate harmonically on a rigid slab, with imaginary modes and those under 50 cm⁻¹ raised to that, which understates the entropy of what is loosely bound.", "°C": [200, 300, 400], "forward": {"rev-vdW-DF2_zero_point_change_to_the_top_eV": -0.08, "rev-vdW-DF2_prefactor_over_the_top_at_300_°C_per_s": "5.2e+11", "log10_rate_constant_per_s": {"rev-vdW-DF2": [7.6, 8.4, 8.9], "r²SCAN+rVV10": [8.0, 8.7, 9.2], "optB88-vdW": [7.7, 8.5, 9.0], "RPBE": [6.2, 7.2, 7.9], "range": [1.8, 1.5, 1.3], "range_without_RPBE": [0.4, 0.3, 0.3]}}, "backward": {"rev-vdW-DF2_zero_point_change_to_the_top_eV": -0.03, "rev-vdW-DF2_prefactor_over_the_top_at_300_°C_per_s": "4.2e+13", "log10_rate_constant_per_s": {"rev-vdW-DF2": [-24.0, -17.3, -12.7], "r²SCAN+rVV10": [-27.2, -20.0, -14.9], "optB88-vdW": [-24.0, -17.4, -12.7], "RPBE": [-24.5, -17.8, -13.1], "range": [3.2, 2.7, 2.2], "range_without_RPBE": [3.2, 2.7, 2.2]}}, "from_the_gas": {"about": "Of an ideal gas that is trapped at every collision, and then either leaves or takes this step, on 15 sites a nm².", "collisions_per_site_and_s_at_10_Pa": [14000.0, 13000.0, 12000.0], "log10_chance_per_collision": {"rev-vdW-DF2": [-4.5, -3.9, -3.5], "r²SCAN+rVV10": [-4.0, -3.6, -3.2], "optB88-vdW": [-3.9, -3.4, -3.1], "RPBE": [-8.9, -7.5, -6.6], "range": [5.0, 4.1, 3.5], "range_without_RPBE": [0.6, 0.5, 0.4]}}}, "in_rev-vdW-DF2": {"apart": {"CH3F*": "no bond to the slab", "CH3*": "C to 1 Si", "F*": "F to 1 Si"}, "along_the_path": {"before": {"eV_against_the_top_on_the_structures_mesh": -0.45, "parting_C1–F5_Å": 1.41, "bonded": "no bond to the slab"}, "top": {"eV_against_the_top_on_the_structures_mesh": 0.0, "parting_C1–F5_Å": 1.81, "bonded": "F to 1 Si"}, "after": {"eV_against_the_top_on_the_structures_mesh": -3.48, "parting_C1–F5_Å": 4.53, "bonded": "C to 1 Si; F to 1 Si"}}, "at_the_top": {"bonds_to_the_slab_Å": {"F5–Si(s)": [1.79]}, "own_bonds_Å": {"C1–H2": 1.09, "C1–H3": 1.09, "C1–H4": 1.09}, "bader_charge_e": -0.37, "bader_charges_e": {"C1": 0.12, "H2": 0.08, "H3": 0.09, "H4": 0.08, "F5": -0.75}, "work_function_eV": {"clean": 4.63, "with_it": 4.09}, "moment_of_the_cell_μB": 0.33, "largest_move_of_a_slab_atom_Å": 0.04, "wavenumbers_cm-1": "418i 47 76 92 134 162 357 772 786 1098 1365 1368 3013 3186 3193", "structure_Å": "C1 0.00 0.00 2.72; H2 0.44 -0.95 2.43; H3 -0.96 0.26 2.28; H4 0.23 0.39 3.71; F5 1.07 1.12 1.79; Si(s) 1.22 1.14 0.00"}}, "notes": ["No barrier was sought between the gas and its adsorbed state."], "run_times": ["a search for a fragment's poses with the learned potential PET-MAD (89 atoms): 354 s on 16 vCPUs (AMD EPYC).", "a search for a step's saddles with the learned potential PET-MAD (89 atoms): 2,177 s on 16 vCPUs (AMD EPYC).", "rev-vdW-DF2 search for a saddle and its ends in our DFT code, with the learned potential PET-MAD choosing the steps, 2 runs (89 atoms): 765 to 1,142 s each on 16 vCPUs (AMD EPYC).", "rev-vdW-DF2 relaxation of a slab in our DFT code (84 atoms): 26 s on 16 vCPUs (AMD EPYC).", "rev-vdW-DF2 single point on a slab in our DFT code, with a search for lower electronic states, 3 runs (84 to 89 atoms): 16 to 495 s each on 16 vCPUs (AMD EPYC).", "r²SCAN+rVV10 single point on a slab in our DFT code, with a search for lower electronic states, 2 runs (84 to 89 atoms): 82 to 526 s each on 16 vCPUs (AMD EPYC).", "optB88-vdW single point on a slab in our DFT code, with a search for lower electronic states, 2 runs (84 to 89 atoms): 29 to 227 s each on 16 vCPUs (AMD EPYC).", "RPBE single point on a slab in our DFT code, with a search for lower electronic states, 2 runs (84 to 89 atoms): 19 to 155 s each on 16 vCPUs (AMD EPYC).", "searches for saddles and their ends with a learned potential, and not DFT (89 atoms): 35 s on one shared H100.", "rev-vdW-DF2 force constants of an adsorbate by finite differences in our DFT code (89 atoms): 556 s on 16 vCPUs (AMD EPYC)."]}